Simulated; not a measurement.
{"property": "binding energies and charge levels of a defect pair", "host": "wurtzite AlN", "formula": "AlN", "space_group": "P6_3mc", "defect": "Ti on a site of Al next to Zr on a site of Al", "symbol": "Ti_Al–Zr_Al", "method": "The defects' values and the gaps are calculated by DFT, and not measured. The main ones are the hybrid HSE06's, with PBE0's and r²SCAN's beside them where those were obtained. The program is the DFT code, a plane-wave PAW code, at 420 eV, with one mean-value k-point in each supercell. In every functional the cell is held at r²SCAN's lattice, and the host's sites and the distances between them are r²SCAN's. At each charge r²SCAN relaxed many starts in the small cell (sites, bonds made or broken, spins and random moves), and the best of those in the main cell. HSE06 then relaxed the best few at the charges that might be stable, with further starts where a carrier might settle on one atom. PBE0, whose gap is wider, relaxed HSE06's lowest states again. Charged cells have Kumagai and Oba's correction (Phys. Rev. B 89, 195205), by our own code, with the static permittivity. Band edges are the perfect crystal's in the same functional, a hybrid's from a coarse mesh plus r²SCAN's change to a fine one, and they aren't shifted to the measured gap. As a check of the size, r²SCAN's lowest structures were relaxed again in the large cell. There is no spin–orbit coupling, dispersion term or vibrational energy. Each run's spin is collinear and fixed. Open shells with no net spin were tried only on dangling bonds in a covalent crystal, or where some moments had turned over by themselves. Holes on separate anions were mostly tried only with parallel spins, so their net spin is undecided.", "known_error": "Against 60 measured levels of pairs, most of them in Si and none a deep one in an oxide, this method's HSE06 missed by 0.09 eV on average and by at most 0.42, so close levels or spins may be in the wrong order, and 14 of the 60 came out metastable or at or beyond a band's edge. Against 18 measured binding energies HSE06 missed by 0.21 eV on average and by at most 0.74, nearly always binding too strongly. Other functionals' values weren't checked against measurements. Levels in wide-gap oxides and nitrides are probably less sure, since they move with the share of exact exchange. The large cell moved about 95% of r²SCAN's levels and bindings by 0.09 eV or less, though it tends to move a layered host's further. Searching 61 defects again, with three times the random moves, found a lower state in HSE06 for 5 of them, by 0.2 to 0.5 eV, and at 7 of 183 stable charges.", "definitions": "The two parts are nearest neighbours of their kinds of site, and an interstitial lies beside its partner or on an atom beside it. A binding energy is the separate parts' energy less the pair's, so it's positive where they attract. At a fixed charge the parts share it in the cheapest way that their counted states allow, which may leave a hole (h⁺) or an electron (e⁻) to the crystal. At a given Fermi level each has its own stable charge, and electrons come and go at that level. A neutral defect is the lowest of its neutral state and its charged ones with their carriers given to the crystal, at the band's edge or self-trapped. Each charge has the lowest sites, shape and spin that were found for it, so a level may join states on unlike sites. Levels are thermodynamic. Stable charges, structures and unlabelled values are HSE06's. A level at or just beyond an edge is of a localised state, and may lie inside the real gap, above all where HSE06's is too narrow. Another functional's values are for the same charges, from its own valence band, and may lie outside its own gap. They're left out where no such state was obtained in it, or its lowest isn't counted. A state isn't counted if a carrier has over 30% of its weight spread on the far half of the atoms, so shallow, hydrogen-like levels are missing, and such a donor or acceptor shows as charged across the gap. Nor is one in which the host breaks down at an extreme charge, by joining its anions with more holes than the parts bring or by further atoms leaving their sites, though most that have a milder charge's shape do count, as do most pairs with v_O at +2. Such states weren't searched in full. A state's energy is its cell's less the perfect cell's, with its electrons exchanged at the valence band's top and no reservoir for its atoms. Its nearest atoms are in Å from its middle. An atom's moment is the spin in its share of the cell, which can be a neighbour's dangling bond's. A small v is a vacancy.", "notes_with_values_in_HSE06_unless_they_name_another_method": ["Some of these results are doubtful; see the notes after them."], "band_gap_eV": {"HSE06": 5.6, "PBE0": 6.32, "r2SCAN": 4.88}, "binding_energies": {"at_fixed_charge": [{"reaction": "Ti_Al(+1) + Zr_Al(+1) → Ti_Al–Zr_Al(+2)", "binding_eV": {"HSE06": -0.51, "PBE0": -0.51, "r2SCAN": -0.5, "r2SCAN_in_the_large_cell": -0.49}}, {"reaction": "Ti_Al(0) + Zr_Al(+1) → Ti_Al–Zr_Al(+1)", "binding_eV": {"HSE06": 0.24, "PBE0": 0.24, "r2SCAN": 0.33, "r2SCAN_in_the_large_cell": 0.33}}, {"reaction": "Ti_Al(0) + Zr_Al(0) → Ti_Al–Zr_Al(0)", "binding_eV": {"HSE06": 0.75, "PBE0": 0.74, "r2SCAN": 0.99, "r2SCAN_in_the_large_cell": 0.99}}, {"reaction": "Ti_Al(-1) + Zr_Al(0) → Ti_Al–Zr_Al(-1)", "binding_eV": {"HSE06": 0.97, "PBE0": 0.96, "r2SCAN": 1.25, "r2SCAN_in_the_large_cell": 1.25}}, {"reaction": "Ti_Al(-1) + Zr_Al(-1) → Ti_Al–Zr_Al(-2)", "binding_eV": {"HSE06": 0.71, "PBE0": 0.7, "r2SCAN": 0.96, "r2SCAN_in_the_large_cell": 0.98}}], "by_fermi_level_in_HSE06": [{"fermi_level": "the valence band's top", "reaction": "Ti_Al(+1) + Zr_Al(+1) → Ti_Al–Zr_Al(+2)", "binding_eV": {"HSE06": -0.51}}, {"fermi_level": "mid-gap", "reaction": "Ti_Al(+1) + Zr_Al(+1) → Ti_Al–Zr_Al(+2)", "binding_eV": {"HSE06": -0.51}}, {"fermi_level": "the conduction band's bottom", "reaction": "Ti_Al(-1) + Zr_Al(-1) → Ti_Al–Zr_Al(-2)", "binding_eV": {"HSE06": 0.71}}], "between_neutral_defects_in_HSE06": {"binding_eV": {"HSE06": 0.75}, "with_their_carriers_in_the_crystal": []}, "further_apart_in_r2SCAN": {"charge": 2, "about": "Some pairings beyond nearest neighbours, on the nearest pair's kinds of site, each relaxed once at its spin, with no search. A negative energy means that it's bound more strongly.", "pairings": [{"sites_apart_Å": 4.37, "energy_above_the_nearest_pair_eV": {"r2SCAN": -0.14}}, {"sites_apart_Å": 4.37, "energy_above_the_nearest_pair_eV": {"r2SCAN": -0.11}}]}}, "stable_charges_in_HSE06": [2, 1, 0, -1, -2], "charge_transition_levels": [{"transition": "(+2/+1)", "above_valence_band_eV": {"HSE06": 2.82, "PBE0": 3.19, "r2SCAN": 2.42, "r2SCAN_in_the_large_cell": 2.43}, "below_conduction_band_in_HSE06_eV": 2.78}, {"transition": "(+1/0)", "above_valence_band_eV": {"HSE06": 4.09, "PBE0": 4.47, "r2SCAN": 3.41, "r2SCAN_in_the_large_cell": 3.41}, "below_conduction_band_in_HSE06_eV": 1.51}, {"transition": "(0/-1)", "above_valence_band_eV": {"HSE06": 4.73, "PBE0": 5.11, "r2SCAN": 4.14, "r2SCAN_in_the_large_cell": 4.13}, "below_conduction_band_in_HSE06_eV": 0.87}, {"transition": "(-1/-2)", "above_valence_band_eV": {"HSE06": 5.51, "PBE0": 5.9, "r2SCAN": 4.94, "r2SCAN_in_the_large_cell": 4.91}, "below_conduction_band_in_HSE06_eV": 0.09}], "parts_alone": {"Ti_Al": {"stable_charges_in_HSE06": [1, 0, -1], "charge_transition_levels": [{"transition": "(+1/0)", "above_valence_band_eV": {"HSE06": 3.56, "PBE0": 3.93, "r2SCAN": 3.25, "r2SCAN_in_the_large_cell": 3.25}, "below_conduction_band_in_HSE06_eV": 2.04}, {"transition": "(0/-1)", "above_valence_band_eV": {"HSE06": 4.95, "PBE0": 5.33, "r2SCAN": 4.4, "r2SCAN_in_the_large_cell": 4.38}, "below_conduction_band_in_HSE06_eV": 0.65}]}, "Zr_Al": {"stable_charges_in_HSE06": [1, 0, -1], "charge_transition_levels": [{"transition": "(+1/0)", "above_valence_band_eV": {"HSE06": 4.59, "PBE0": 4.97, "r2SCAN": 4.07, "r2SCAN_in_the_large_cell": 4.07}, "below_conduction_band_in_HSE06_eV": 1.01}, {"transition": "(0/-1)", "above_valence_band_eV": {"HSE06": 5.25, "PBE0": 5.64, "r2SCAN": 4.66, "r2SCAN_in_the_large_cell": 4.64}, "below_conduction_band_in_HSE06_eV": 0.35}]}}, "states": [{"method": "HSE06", "charge": 2, "stable_for_fermi_levels_eV": [0.0, 2.82], "net_spin_μB": 0, "structure": "One Ti lies on a 4-fold site of Al, with 4 N at 1.90 to 1.92 Å. One Zr lies on a 4-fold site of Al, with 5 N at 2.02 to 2.82 Å. Those two atoms are 3.22 Å apart.", "energy_eV": {"HSE06": -5613.145}, "of_which_Kumagai_Oba_correction_eV": 1.228, "nearest_atoms": ["Ti 0.80 0.46 1.32", "Zr -0.80 -0.46 -1.32", "N 0.78 0.45 3.22", "N 2.35 -0.46 0.72", "N 0.78 2.27 0.72", "N -0.80 -0.46 0.78", "N -2.48 0.53 -1.82", "N -0.78 -2.42 -1.82", "N 0.91 0.53 -1.79"]}, {"method": "HSE06", "charge": 1, "stable_for_fermi_levels_eV": [2.82, 4.09], "net_spin_μB": 1, "structure": "One Ti lies on a 4-fold site of Al, with 4 N at 1.94 to 2.07 Å. One Zr lies on a 4-fold site of Al, with 5 N at 2.03 to 2.87 Å. Those two atoms are 3.12 Å apart. Its largest moments, in μB, are 0.80 on Ti.", "energy_eV": {"HSE06": -5610.329}, "of_which_Kumagai_Oba_correction_eV": 0.412, "nearest_atoms": ["Ti 0.00 -0.93 -1.25", "Zr 0.00 0.93 1.25", "N 1.67 -1.80 -1.70", "N -1.68 -1.80 -1.70", "N 0.00 -1.05 0.81", "N -1.71 1.93 0.76", "N 1.71 1.93 0.76", "N 0.00 1.08 -1.61", "N 0.00 0.95 3.34"], "next_state_found": {"method": "HSE06", "higher_by_eV": {"HSE06": 0.15}, "net_spin_μB": 1, "structure": "One Ti lies on a 4-fold site of Al, with 4 N at 1.95 to 2.05 Å. One Zr lies on a 4-fold site of Al, with 5 N at 2.03 to 2.91 Å. Those two atoms are 3.10 Å apart. Its largest moments, in μB, are 0.78 on Ti."}}, {"method": "HSE06", "charge": 0, "stable_for_fermi_levels_eV": [4.09, 4.73], "net_spin_μB": 2, "structure": "One Ti lies on a 4-fold site of Al, with 4 N at 1.99 to 2.10 Å. One Zr lies 0.36 Å from a 4-fold site of Al, with 5 N at 2.03 to 2.70 Å. Those two atoms are 2.81 Å apart. Its largest moments, in μB, are 1.08 on Ti and 0.39 on Zr.", "energy_eV": {"HSE06": -5606.243}, "of_which_Kumagai_Oba_correction_eV": 0, "nearest_atoms": ["Ti 0.00 -0.85 -1.12", "Zr 0.00 0.85 1.12", "N -1.67 -1.81 -1.63", "N 1.67 -1.81 -1.63", "N 0.00 -1.17 0.96", "N 0.00 1.14 -1.56", "N 1.74 1.95 0.82", "N -1.74 1.95 0.82", "N 0.00 0.92 3.34"], "next_state_found": {"method": "HSE06", "higher_by_eV": {"HSE06": 0.14}, "net_spin_μB": 0, "structure": "One Ti lies on a 4-fold site of Al, with 4 N at 1.96 to 2.07 Å. One Zr lies 0.41 Å from a 4-fold site of Al, with 5 N at 2.06 to 2.59 Å. Those two atoms are 2.79 Å apart."}}, {"method": "HSE06", "charge": -1, "stable_for_fermi_levels_eV": [4.73, 5.51], "net_spin_μB": 1, "structure": "One Zr lies 0.49 Å from a 4-fold site of Al, with 5 N at 2.09 to 2.59 Å and 1 Ti at 2.66 Å. One Ti lies on a 4-fold site of Al, with 4 N at 2.01 to 2.09 Å. Those two atoms are 2.66 Å apart. Its largest moments, in μB, are 0.43 on Zr.", "energy_eV": {"HSE06": -5601.516}, "of_which_Kumagai_Oba_correction_eV": -0.009, "nearest_atoms": ["Zr 0.00 -0.86 1.02", "Ti 0.00 0.86 -1.02", "N 1.68 1.81 -1.61", "N -1.68 1.81 -1.61", "N 0.00 1.23 0.99", "N 0.00 -1.16 -1.56", "N 1.78 -1.97 0.83", "N -1.78 -1.96 0.83", "N 0.00 -0.92 3.39"], "next_state_found": {"method": "HSE06", "higher_by_eV": {"HSE06": 0.07}, "net_spin_μB": 3, "structure": "One Ti lies on a 4-fold site of Al, with 4 N at 2.05 to 2.13 Å. One Zr lies 0.40 Å from a 4-fold site of Al, with 5 N at 2.04 to 2.66 Å. Those two atoms are 2.74 Å apart. Its largest moments, in μB, are 1.56 on Ti, 0.66 on Zr, 0.10 on N and 0.10 on N."}}, {"method": "HSE06", "charge": -2, "stable_for_fermi_levels_eV": [5.51, 5.6], "net_spin_μB": 0, "structure": "One Zr lies 0.55 Å from a 4-fold site of Al, with 5 N at 2.07 to 2.60 Å and 1 Ti at 2.58 Å. One Ti lies on a 4-fold site of Al, with 4 N at 2.04 to 2.10 Å and 1 Zr at 2.58 Å. Those two atoms are 2.58 Å apart.", "energy_eV": {"HSE06": -5596.006}, "of_which_Kumagai_Oba_correction_eV": 0.387, "nearest_atoms": ["Zr 0.00 -0.82 1.00", "Ti 0.00 0.82 -1.00", "N 1.69 1.82 -1.58", "N -1.69 1.82 -1.58", "N 0.00 1.26 1.05", "N 0.00 -1.20 -1.58", "N 1.80 -1.99 0.88", "N -1.80 -1.99 0.88", "N 0.00 -0.93 3.46"], "next_state_found": {"method": "HSE06", "higher_by_eV": {"HSE06": 0.2}, "net_spin_μB": 2, "structure": "One Zr lies 0.49 Å from a 4-fold site of Al, with 5 N at 2.04 to 2.65 Å and 1 Ti at 2.64 Å. One Ti lies on a 4-fold site of Al, with 4 N at 2.06 to 2.16 Å and 1 Zr at 2.64 Å. Those two atoms are 2.64 Å apart. Its largest moments, in μB, are 1.41 on Ti and 0.21 on Zr."}}, {"method": "HSE06", "charge": -3, "stable_for_fermi_levels_eV": null, "net_spin_μB": 1, "structure": "One Zr lies 0.45 Å from a 4-fold site of Al, with 5 N at 2.12 to 2.72 Å and 1 Ti at 2.54 Å. One Ti lies on a 4-fold site of Al, with 4 N at 2.05 to 2.17 Å and 1 Zr at 2.54 Å. Those two atoms are 2.54 Å apart. Its largest moments, in μB, are 0.86 on Ti and -0.20 on Zr.", "energy_eV": {"HSE06": -5589.644}, "of_which_Kumagai_Oba_correction_eV": 1.163}], "search": {"charges_tried": [-4, -3, -2, -1, 0, 1, 2, 3, 4], "r2SCAN_relaxations_in_the_small_cell": 517, "r2SCAN_relaxations_in_the_main_cell": 54, "HSE06_relaxations": 21}, "host_crystal": {"lattice": "relaxed in r²SCAN", "primitive_cell_Å": ["3.1066 0.0000 0.0000", "-1.5533 2.6904 0.0000", "0.0000 0.0000 4.9785"], "atoms_Å": ["Al 0.0000 1.7936 0.0010", "Al 1.5533 0.8968 2.4902", "N 0.0000 1.7936 1.9008", "N 1.5533 0.8968 4.3900"], "static_permittivity_in_r2SCAN_xx_yy_zz": [7.7, 7.7, 9.1], "supercells": {"small": {"atoms": 72, "nearest_image_Å": 9.6}, "main": {"atoms": 160, "nearest_image_Å": 12.4, "matrix": [[-4, 0, 0], [1, -2, 2], [2, 5, 0]], "k_point": [0.188, 0.145, 0.25]}, "large": {"atoms": 320, "nearest_image_Å": 15.9}}}, "notes_on_the_results": {"notes_with_values_in_HSE06_unless_they_name_another_method": ["Ti_Al–Zr_Al(-1) has another spin within 0.1 eV, so its spin is undecided."]}, "run_times": ["search of many r²SCAN relaxations, four at a time, in the small cell, 13 runs (72 atoms): 432 to 1,179 s each on 16 vCPUs (AMD EPYC).", "r²SCAN relaxation, in the main cell, 58 runs: 26 to 190 s each on 8 vCPUs (AMD EPYC, Intel Xeon).", "HSE06 band edges, in the primitive cell (4 atoms): 8 s on 32 vCPUs (AMD EPYC).", "r²SCAN band edges, in the primitive cell, 2 runs (4 atoms): 6 to 10 s each on 32 vCPUs (AMD EPYC).", "HSE06 relaxation, in the main cell, 22 runs: 5 to 15 s each on one H100.", "r²SCAN relaxation, in the large cell: 29 s on 32 vCPUs (AMD EPYC).", "r²SCAN relaxation, in the large cell, 5 runs: 5 to 7 s each on one H100.", "PBE0 relaxation, in the main cell, 6 runs: 4 to 10 s each on one H100.", "PBE0 band edges, in the primitive cell (4 atoms): 9 s on 32 vCPUs (AMD EPYC)."]}